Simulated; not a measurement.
{"material": "amorphous SiO₂/largely crystalline HfO₂ with an oxide layer of 50% Li and 50% Lu", "family": "dipole layers between amorphous silica and largely crystalline hafnia", "design": {"dopant": "Li", "codopant": "Lu", "share": 50}, "added_cations_1e14_per_cm2": {"Li": 3.63, "Lu": 3.63}, "method": "Learned potentials made this structure. NEP89 quenched the two films, and PET-MAD relaxed them, and then, with every mass set to 25 u, melted the middle of the stack at 5000 K, held it at 3200 K for 4.5 ps, cooled it to 1400 K in 9 ps and then to 100 K, and relaxed it. r²SCAN at 500 eV (PAW, Γ point, dipole correction) then relaxed it for up to 12 steps, towards 0.12 eV/Å. Atoms tagged 0 stayed where the potentials put them, and those tagged 2 moved as one body. The undoped stacks' and crystalline oxides' values were calculated beforehand in the DFT code, with the same PAW files. A threshold shift is the vacuum step of a blank, which is the same stack with a layer of HfO₂, less this stack's.", "check_against_measurements": "This method missed its check: for six elements, differences between mean shifts were 0.32 V off, where 0.25 was allowed and predicting no change gives 0.44. That supports a large change's direction, and not its size. The other quantities are unchecked. No measured shift was compared for Li. No measured shift was compared for Lu.", "limits": "There is no silicon channel, gate metal or fixed charge, and the layer was put at the interface by hand. The potentials have no explicit long-range electrostatics. PET-MAD's energies favour large dipoles more than r²SCAN's do, so it probably exaggerates differences between layers. The slab's free faces can set its gap. The melt's height is fixed by an assumed volume for each oxide, which the added thickness mostly repeats.", "note": "This is one small glass. Its step scatters from glass to glass by 0.6 to 1.2 V, depending on the layer, so only the mean of many is a prediction. A state's shares are as the DFT code divides it among the atoms, and another division would give other shares.", "zero_of_the_shifts": "The blank only adds HfO₂ to HfO₂, which should shift nothing, yet its vacuum step lies 0.26 ± 0.05 V from that of the stack with no layer, for an unknown cause. So the zero of these shifts is unsure by about that much, and those from the blank were mostly more negative than the measured ones.", "threshold_shift_of_all_cells_V": {"mean": -0.632, "standard_error": 0.084, "cells": 128, "mean_from_the_stack_with_no_layer": -0.367}, "r2SCAN": {"vacuum_step_hafnia_less_silica_eV": -1.825, "slab_gap_eV": 3.729, "highest_filled_state_shares": {"Si": 0.02, "O": 0.91, "Hf": 0.0, "Lu": 0.06, "Li": 0.01}, "lowest_empty_state_shares": {"Si": 0.0, "O": 0.4, "Hf": 0.6, "Lu": 0.0, "Li": 0.0}, "threshold_shift_V": -0.196, "largest_force_left_eV_per_angstrom": 0.097, "dopants": {"Li": {"effective_coordination_number": 2.66, "oxygen_bond_angstrom": 1.894, "share_of_its_oxygens_on_Si": 0.9, "share_of_its_oxygens_on_Hf": 0.2}, "Lu": {"effective_coordination_number": 5.05, "oxygen_bond_angstrom": 2.172, "share_of_its_oxygens_on_Si": 0.85, "share_of_its_oxygens_on_Hf": 0.35}}, "Si_O_Si_bridges": 38, "oxygens_on_one_Si": 21, "O_O_bonds": 0}, "structure_from_the_learned_potentials": {"cell_angstrom": [10.5, 10.5, 28.0], "elements": "Si O O Si O O Si O O O O O O O O O O O Si Si O Si O O O O Si Si O O Si O O Si Si O Si O Si Si O O O O Si Si O O O O O O O Si Si O O O Si Si Si O O Si O O O Si O O O Si O Hf Hf O Hf O O O Hf O O Hf O O O O O O Hf Hf Hf O O O O Hf O Hf Hf O O Hf Hf O O Hf O Hf Hf O Hf O Hf O Hf O O O O O Hf O O Hf O O O Hf O O O O O O O O O O O Hf O Hf O O O O Lu O Lu O O Lu Li O Li Lu Li Li", "tags": "1101100101110010011011110110010001000101000001111001001000110110100010101112221221122122211212112222111212211222211211112211221211212112212211121111111111111111", "positions_angstrom": [[4.805, 9.614, 11.456], [3.53, 6.506, 9.951], [6.627, 9.704, 5.438], [8.173, 2.065, 15.176], [6.186, 5.933, 14.428], [6.718, 4.893, 7.632], [4.509, 2.993, 8.345], [5.903, 2.898, 9.156], [7.6, 8.615, 7.73], [1.236, 3.516, 13.451], [4.23, 5.736, 12.677], [6.127, 10.495, 11.889], [5.556, 5.339, 5.294], [1.045, 4.351, 5.955], [4.337, 9.908, 9.916], [8.348, 3.036, 8.295], [1.243, 9.675, 5.569], [7.419, 4.903, 10.08], [3.776, 6.885, 11.559], [0.204, 8.68, 6.345], [5.007, 7.988, 11.518], [7.286, 1.024, 12.399], [1.452, 1.07, 13.065], [0.36, 9.676, 11.004], [4.457, 6.346, 7.414], [7.044, 2.579, 12.014], [1.276, 9.178, 15.713], [7.862, 9.688, 6.514], [9.864, 2.401, 6.258], [2.378, 7.42, 12.132], [4.021, 10.445, 8.454], [7.293, 3.114, 5.847], [2.915, 6.08, 5.321], [0.502, 2.882, 9.875], [3.371, 5.82, 8.477], [4.822, 3.277, 6.765], [7.117, 3.914, 8.875], [10.173, 4.154, 10.425], [1.555, 5.878, 6.211], [4.584, 5.741, 14.309], [3.652, 4.265, 8.894], [3.831, 10.454, 5.334], [1.917, 5.953, 7.792], [3.85, 1.557, 8.544], [6.113, 4.17, 6.293], [2.031, 2.526, 12.454], [9.188, 7.09, 9.17], [8.478, 5.25, 13.468], [3.588, 9.96, 12.407], [1.891, 1.73, 6.187], [5.171, 9.845, 7.473], [1.782, 2.678, 10.842], [8.015, 0.734, 7.003], [0.844, 2.901, 6.691], [7.537, 5.1, 14.749], [9.223, 9.119, 5.837], [2.683, 10.059, 7.619], [0.941, 3.118, 8.305], [9.674, 0.143, 10.643], [9.171, 8.575, 8.655], [2.395, 0.167, 6.132], [1.85, 0.171, 15.559], [8.744, 0.522, 11.942], [8.362, 2.306, 6.824], [10.099, 1.542, 9.953], [4.749, 7.971, 5.415], [0.517, 7.113, 5.953], [4.431, 6.442, 5.8], [8.758, 9.822, 9.588], [0.293, 8.938, 7.952], [4.226, 4.262, 14.991], [5.069, 9.499, 5.874], [7.736, 1.861, 16.788], [6.437, 2.046, 18.549], [9.118, 0.285, 17.324], [3.783, 9.098, 20.886], [4.9, 7.35, 21.175], [6.265, 0.347, 22.647], [2.516, 7.36, 18.865], [3.781, 5.603, 20.887], [4.898, 0.349, 21.172], [2.472, 2.409, 16.684], [10.447, 3.897, 19.027], [7.564, 9.092, 22.276], [3.783, 2.101, 20.885], [10.408, 7.451, 18.947], [9.033, 5.596, 20.887], [6.309, 2.093, 20.689], [8.708, 0.343, 22.698], [7.757, 7.077, 18.66], [9.113, 7.314, 17.308], [2.315, 9.097, 22.28], [1.368, 5.594, 18.608], [3.459, 3.85, 22.699], [5.22, 7.38, 18.976], [5.208, 5.597, 17.102], [8.708, 3.841, 22.696], [4.898, 3.851, 21.173], [8.712, 7.344, 22.704], [7.56, 2.092, 22.273], [3.811, 0.492, 16.698], [4.453, 0.899, 14.931], [10.424, 0.19, 18.999], [2.312, 2.099, 22.275], [3.914, 7.261, 17.193], [1.016, 3.849, 22.649], [9.034, 9.092, 20.886], [1.369, 9.059, 18.643], [5.167, 3.842, 19.031], [10.152, 7.344, 21.178], [10.148, 3.844, 21.173], [1.063, 9.088, 20.696], [7.563, 5.593, 22.276], [7.682, 3.895, 18.438], [6.39, 9.181, 18.528], [3.464, 7.351, 22.706], [1.401, 2.098, 18.572], [10.423, 5.63, 17.137], [5.008, 2.141, 17.134], [5.205, 0.36, 19.035], [6.311, 9.09, 20.692], [6.271, 7.344, 22.649], [3.854, 3.918, 17.2], [2.441, 0.314, 18.414], [6.266, 3.847, 22.647], [2.312, 5.599, 22.279], [2.398, 8.612, 16.744], [1.059, 2.093, 20.691], [2.652, 5.592, 17.049], [9.313, 3.919, 17.252], [6.31, 5.594, 20.691], [10.389, 2.102, 17.27], [1.06, 5.593, 20.693], [7.052, 3.504, 14.938], [2.496, 3.816, 18.816], [3.458, 0.35, 22.697], [9.032, 2.092, 20.883], [3.803, 6.934, 15.069], [1.021, 7.344, 22.654], [1.017, 0.349, 22.648], [7.676, 0.384, 18.775], [6.449, 5.537, 18.626], [4.942, 9.192, 17.066], [10.148, 0.343, 21.174], [9.393, 3.255, 15.262], [7.213, 1.199, 14.061], [0.966, 8.368, 14.401], [9.363, 0.804, 15.285], [5.224, 2.594, 13.985], [8.117, 5.656, 16.233], [0.782, 2.068, 15.001], [0.021, 9.088, 16.843], [7.972, 9.038, 17.074], [1.591, 9.361, 12.545], [7.41, 6.559, 8.873], [3.629, 2.45, 12.684], [2.074, 6.811, 13.958], [8.476, 4.164, 11.724], [3.3, 0.747, 13.567], [10.425, 5.807, 9.492]]}, "structure_after_r2SCAN": {"cell_angstrom": [10.5, 10.5, 28.0], "elements": "Si O O Si O O Si O O O O O O O O O O O Si Si O Si O O O O Si Si O O Si O O Si Si O Si O Si Si O O O O Si Si O O O O O O O Si Si O O O Si Si Si O O Si O O O Si O O O Si O Hf Hf O Hf O O O Hf O O Hf O O O O O O Hf Hf Hf O O O O Hf O Hf Hf O O Hf Hf O O Hf O Hf Hf O Hf O Hf O Hf O O O O O Hf O O Hf O O O Hf O O O O O O O O O O O Hf O Hf O O O O Lu O Lu O O Lu Li O Li Lu Li Li", "tags": "1101100101110010011011110110010001000101000001111001001000110110100010101112221221122122211212112222111212211222211211112211221211212112212211121111111111111111", "positions_angstrom": [[4.874, 9.596, 11.426], [3.547, 6.552, 9.894], [6.627, 9.704, 5.438], [8.337, 2.119, 14.971], [6.3, 5.952, 14.179], [6.718, 4.893, 7.632], [4.509, 2.993, 8.345], [5.892, 2.923, 9.178], [7.6, 8.615, 7.73], [1.496, 3.58, 13.355], [4.263, 5.718, 12.521], [6.212, 10.454, 11.832], [5.556, 5.339, 5.294], [1.045, 4.351, 5.955], [4.341, 9.906, 9.914], [8.348, 3.036, 8.295], [1.243, 9.675, 5.569], [7.507, 4.883, 10.076], [3.816, 6.914, 11.471], [0.204, 8.68, 6.345], [5.081, 7.973, 11.454], [7.41, 0.943, 12.318], [1.568, 1.134, 12.919], [0.59, 10.053, 10.686], [4.457, 6.346, 7.414], [7.234, 2.489, 11.876], [1.398, 9.243, 15.495], [7.862, 9.688, 6.514], [9.864, 2.401, 6.258], [2.406, 7.46, 12.0], [4.021, 10.445, 8.454], [7.293, 3.114, 5.847], [2.915, 6.08, 5.321], [0.586, 3.106, 9.882], [3.371, 5.82, 8.477], [4.822, 3.277, 6.765], [7.117, 3.914, 8.875], [10.432, 4.494, 10.358], [1.555, 5.878, 6.211], [4.694, 5.746, 14.12], [3.652, 4.265, 8.894], [3.831, 10.454, 5.334], [1.917, 5.953, 7.792], [3.85, 1.557, 8.544], [6.113, 4.17, 6.293], [2.21, 2.566, 12.322], [9.192, 7.343, 9.436], [8.633, 5.287, 13.258], [3.679, 9.916, 12.412], [1.891, 1.73, 6.187], [5.171, 9.845, 7.473], [1.901, 2.754, 10.737], [8.015, 0.734, 7.003], [0.844, 2.901, 6.691], [7.664, 5.149, 14.514], [9.223, 9.119, 5.837], [2.683, 10.059, 7.619], [0.941, 3.118, 8.305], [9.75, 0.368, 10.564], [9.176, 8.719, 8.676], [2.395, 0.167, 6.132], [2.035, 0.21, 15.377], [8.846, 0.325, 11.93], [8.362, 2.306, 6.824], [9.936, 1.987, 10.307], [4.749, 7.971, 5.415], [0.517, 7.113, 5.953], [4.431, 6.442, 5.8], [8.87, 10.133, 9.413], [0.293, 8.938, 7.952], [4.376, 4.269, 14.81], [5.069, 9.499, 5.874], [7.932, 1.973, 16.599], [6.607, 2.129, 18.315], [9.265, 0.344, 17.11], [3.925, 9.158, 20.64], [5.043, 7.409, 20.929], [6.408, 0.406, 22.402], [2.661, 7.404, 18.658], [3.924, 5.663, 20.641], [5.04, 0.408, 20.927], [2.648, 2.44, 16.5], [10.579, 3.961, 18.789], [7.706, 9.152, 22.03], [3.925, 2.16, 20.639], [10.537, 7.512, 18.703], [9.176, 5.655, 20.641], [6.452, 2.152, 20.443], [8.85, 0.402, 22.452], [7.897, 7.142, 18.41], [9.25, 7.375, 17.058], [2.458, 9.156, 22.034], [1.5, 5.646, 18.365], [3.601, 3.91, 22.453], [5.362, 7.431, 18.746], [5.346, 5.659, 16.867], [8.85, 3.901, 22.451], [5.04, 3.911, 20.927], [8.855, 7.404, 22.458], [7.703, 2.152, 22.028], [4.016, 0.563, 16.552], [4.626, 0.93, 14.78], [10.562, 0.251, 18.774], [2.455, 2.159, 22.029], [4.044, 7.307, 16.96], [1.159, 3.909, 22.403], [9.177, 9.152, 20.64], [1.51, 9.094, 18.405], [5.308, 3.917, 18.798], [10.294, 7.404, 20.932], [10.29, 3.904, 20.928], [1.206, 9.147, 20.45], [7.705, 5.653, 22.03], [7.828, 3.969, 18.227], [6.537, 9.225, 18.272], [3.607, 7.411, 22.46], [1.557, 2.147, 18.349], [10.548, 5.687, 16.9], [5.2, 2.232, 16.903], [5.327, 0.425, 18.753], [6.454, 9.15, 20.446], [6.413, 7.404, 22.403], [4.001, 3.975, 16.986], [2.578, 0.342, 18.198], [6.409, 3.907, 22.401], [2.455, 5.659, 22.033], [2.47, 8.57, 16.511], [1.202, 2.152, 20.445], [2.782, 5.627, 16.82], [9.438, 3.969, 17.019], [6.453, 5.654, 20.445], [10.552, 2.167, 17.058], [1.203, 5.653, 20.447], [7.214, 3.547, 14.723], [2.634, 3.874, 18.606], [3.601, 0.41, 22.452], [9.175, 2.151, 20.637], [3.926, 6.955, 14.864], [1.164, 7.403, 22.408], [1.159, 0.408, 22.402], [7.804, 0.445, 18.545], [6.589, 5.606, 18.383], [5.074, 9.21, 16.835], [10.291, 0.403, 20.928], [9.563, 3.302, 15.024], [7.333, 1.191, 13.967], [1.027, 8.466, 14.18], [9.519, 0.857, 15.092], [5.391, 2.596, 13.782], [8.234, 5.708, 15.997], [0.965, 2.123, 14.847], [0.145, 9.174, 16.624], [8.105, 9.103, 16.847], [1.648, 9.449, 12.315], [7.498, 6.617, 9.177], [3.801, 2.407, 12.492], [2.135, 6.882, 13.805], [8.709, 4.08, 11.584], [3.388, 0.734, 13.517], [10.622, 6.222, 9.664]]}, "run_times": ["melt and quench of 2 cells with the learned potential PET-MAD, 64 runs (160 atoms): 1,886 to 5,383 s each on 4 vCPUs (AMD EPYC, Intel Xeon).", "r²SCAN relaxation, 128 runs (160 atoms): 102 to 1,441 s each on 16 vCPUs (AMD EPYC, Intel Xeon).", "HSE06 single point, 4 runs (160 atoms): 375 to 519 s each on 16 vCPUs (AMD EPYC)."]}